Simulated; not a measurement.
{"material": "amorphous SiO₂/largely crystalline HfO₂ with an oxide layer of Mg", "family": "dipole layers between amorphous silica and largely crystalline hafnia", "design": {"dopant": "Mg", "codopant": null, "share": 50}, "added_cations_1e14_per_cm2": {"Mg": 7.26}, "method": "Learned potentials made this structure. NEP89 quenched the two films, and PET-MAD relaxed them, and then, with every mass set to 25 u, melted the middle of the stack at 5000 K, held it at 3200 K for 4.5 ps, cooled it to 1400 K in 9 ps and then to 100 K, and relaxed it. r²SCAN at 500 eV (PAW, Γ point, dipole correction) then relaxed it for up to 12 steps, towards 0.12 eV/Å. Atoms tagged 0 stayed where the potentials put them, and those tagged 2 moved as one body. A threshold shift is the vacuum step of a blank, which is the same stack with a layer of HfO₂, less this stack's.", "check_against_measurements": "This method missed its check: for six elements, differences between mean shifts were 0.32 V off, where 0.25 was allowed and predicting no change gives 0.44. That supports a large change's direction, and not its size. The other quantities are unchecked.", "limits": "There is no silicon channel, gate metal or fixed charge, and the layer was put at the interface by hand. The potentials have no explicit long-range electrostatics. PET-MAD's energies favour large dipoles more than r²SCAN's do, so it probably exaggerates differences between layers. The slab's free faces can set its gap.", "note": "This is one small glass. Its step scatters by about 0.8 V from glass to glass, so only the mean of many is a prediction. A state's shares are as the DFT code divides it among the atoms, and another division would give other shares.", "caution": "Some of these results are doubtful; see the notes after them.", "zero_of_the_shifts": "The blank only adds HfO₂ to HfO₂, which should shift nothing, yet its vacuum step lies 0.26 ± 0.05 V from that of the stack with no layer, for an unknown cause. So the zero of these shifts is unsure by about that much, and those from the blank were mostly more negative than the measured ones.", "threshold_shift_of_all_cells_V": {"mean": -0.404, "standard_error": 0.085, "cells": 128, "mean_from_the_stack_with_no_layer": -0.139}, "r2SCAN": {"vacuum_step_hafnia_less_silica_eV": -0.639, "slab_gap_eV": 4.53, "highest_filled_state_shares": {"Si": 0.0, "O": 0.95, "Hf": 0.04, "Mg": 0.01}, "lowest_empty_state_shares": {"Si": 0.0, "O": 0.39, "Hf": 0.6, "Mg": 0.0}, "threshold_shift_V": -0.888, "largest_force_left_eV_per_angstrom": 0.105, "dopants": {"Mg": {"effective_coordination_number": 4.0, "oxygen_bond_angstrom": 2.006, "share_of_its_oxygens_on_Si": 0.62, "share_of_its_oxygens_on_Hf": 0.5}}, "Si_O_Si_bridges": 40, "oxygens_on_one_Si": 16, "O_O_bonds": 0}, "structure_from_the_learned_potentials": {"cell_angstrom": [10.5, 10.5, 28.0], "elements": "Si Si O O Si O Si O Si Si O O O O O O Si O O Si O O Si O O O O O Si O O O O Si O O Si Si O O Si O Si Si O O Si Si O O O O O O Si O O O O O O O Si O O Si O Si Si O O Si O O O Hf Hf O Hf Hf O Hf Hf O O O O O O Hf O O O O O O O O O Hf Hf O O O Hf Hf O O O Hf O O O O Hf O Hf O O Hf Hf O Hf Hf Hf Hf O O O O O Hf O Hf O O O O O Hf O O O Hf Mg O O O Mg O O Mg Mg Mg Mg O Mg O O Mg", "tags": "1010111100011110001000011011000000011001111000111010100111000110000100011122122211121221221112212221211211121222212111221211212111222211212111221111111111111111", "positions_angstrom": [[9.608, 7.089, 12.244], [3.743, 7.962, 6.229], [0.174, 4.0, 13.461], [6.683, 7.696, 8.124], [10.125, 0.413, 11.701], [1.213, 7.801, 9.636], [5.778, 7.546, 15.349], [2.757, 5.715, 9.394], [7.82, 4.75, 7.282], [2.595, 2.684, 7.558], [5.491, 1.182, 6.395], [3.887, 0.379, 13.301], [3.839, 2.843, 12.558], [4.007, 8.074, 11.291], [6.048, 9.568, 10.269], [7.615, 5.301, 8.8], [2.109, 6.927, 8.538], [10.08, 1.79, 8.394], [6.204, 6.825, 10.536], [6.416, 6.373, 9.008], [4.412, 10.348, 8.357], [3.906, 3.559, 7.877], [4.159, 0.345, 6.821], [8.475, 8.976, 18.946], [6.47, 8.234, 12.534], [9.396, 4.462, 7.118], [2.768, 5.23, 12.21], [4.504, 1.064, 10.776], [6.806, 7.455, 6.512], [1.114, 6.364, 7.406], [6.284, 1.548, 8.892], [2.072, 2.208, 8.994], [2.573, 7.153, 5.377], [4.028, 4.717, 8.998], [5.128, 5.672, 8.345], [0.648, 6.65, 12.2], [10.1, 8.373, 9.682], [6.64, 1.864, 7.326], [7.368, 5.939, 6.256], [5.14, 5.108, 12.938], [9.185, 4.559, 13.666], [0.688, 0.027, 12.829], [7.668, 1.82, 13.382], [9.496, 8.738, 6.584], [3.752, 9.564, 5.929], [1.523, 3.654, 6.885], [4.631, 1.429, 12.35], [0.526, 2.504, 9.555], [4.521, 4.168, 10.425], [0.493, 5.216, 5.189], [9.213, 7.466, 10.697], [6.892, 3.44, 7.049], [9.239, 8.091, 13.48], [9.544, 8.254, 8.145], [1.056, 6.641, 5.814], [10.053, 9.798, 10.475], [0.135, 1.728, 10.949], [0.428, 4.022, 10.001], [3.296, 7.754, 7.793], [2.926, 1.389, 6.668], [8.011, 1.134, 6.929], [9.156, 5.418, 15.052], [4.123, 4.335, 11.99], [10.473, 7.84, 5.632], [5.292, 7.533, 5.896], [9.605, 1.288, 6.9], [10.063, 10.273, 6.519], [5.342, 0.374, 9.584], [0.107, 3.94, 6.181], [7.954, 8.522, 6.042], [10.096, 2.412, 5.792], [5.579, 8.266, 11.174], [5.902, 5.647, 19.185], [0.542, 8.986, 19.092], [1.957, 3.85, 20.994], [8.677, 0.349, 22.376], [7.465, 1.9, 16.936], [4.676, 7.355, 20.801], [3.43, 0.352, 22.386], [6.091, 2.101, 21.275], [6.674, 6.214, 14.972], [1.65, 9.13, 17.244], [2.109, 0.293, 14.197], [9.928, 3.854, 20.79], [0.626, 2.059, 19.17], [9.927, 0.352, 20.794], [4.726, 2.105, 22.752], [5.632, 9.063, 19.052], [4.676, 0.355, 20.798], [0.844, 5.602, 21.276], [2.306, 5.308, 15.435], [8.443, 0.09, 17.029], [5.951, 0.427, 17.178], [9.925, 7.353, 20.791], [1.956, 7.353, 20.996], [1.918, 1.872, 15.306], [9.974, 2.104, 22.75], [7.534, 9.102, 22.8], [7.534, 5.597, 22.805], [7.099, 9.127, 17.419], [6.091, 9.102, 21.278], [0.417, 7.289, 16.927], [4.379, 7.526, 14.642], [2.284, 2.102, 22.811], [9.644, 7.279, 18.641], [9.727, 0.276, 18.676], [3.629, 2.369, 18.202], [2.285, 9.102, 22.81], [2.841, 7.577, 17.893], [3.429, 7.352, 22.388], [7.206, 0.351, 20.984], [4.676, 3.859, 20.8], [1.956, 0.352, 20.998], [3.072, 10.354, 17.802], [0.844, 2.101, 21.279], [5.987, 2.129, 19.2], [7.71, 5.261, 16.636], [8.661, 5.418, 18.453], [9.976, 9.098, 22.75], [8.68, 7.348, 22.377], [9.906, 3.684, 18.556], [7.533, 2.099, 22.799], [4.643, 0.598, 18.662], [4.608, 7.153, 18.702], [0.843, 9.101, 21.279], [1.86, 5.726, 17.345], [7.206, 3.852, 20.985], [3.584, 5.271, 18.251], [0.923, 3.843, 17.17], [0.526, 0.319, 17.201], [7.203, 7.349, 20.992], [3.429, 3.851, 22.387], [9.975, 5.599, 22.747], [8.679, 3.849, 22.375], [0.625, 5.655, 19.101], [8.62, 2.032, 18.666], [4.726, 5.602, 22.762], [8.761, 3.519, 16.686], [2.283, 5.602, 22.807], [4.959, 3.819, 18.621], [6.751, 8.879, 15.278], [8.354, 7.394, 16.904], [4.728, 9.104, 22.756], [6.089, 5.599, 21.283], [1.231, 3.68, 15.155], [6.226, 1.603, 12.676], [5.674, 7.454, 17.014], [1.834, 9.212, 15.265], [2.402, 7.106, 11.416], [6.236, 3.816, 17.008], [8.65, 0.682, 12.544], [3.59, 5.898, 14.131], [7.652, 9.351, 13.593], [6.675, 6.242, 12.904], [1.856, 1.843, 17.456], [7.605, 1.406, 14.915], [9.649, 7.359, 15.36], [8.685, 5.713, 12.543], [8.12, 3.38, 13.312], [0.908, 4.646, 11.747]]}, "structure_after_r2SCAN": {"cell_angstrom": [10.5, 10.5, 28.0], "elements": "Si Si O O Si O Si O Si Si O O O O O O Si O O Si O O Si O O O O O Si O O O O Si O O Si Si O O Si O Si Si O O Si Si O O O O O O Si O O O O O O O Si O O Si O Si Si O O Si O O O Hf Hf O Hf Hf O Hf Hf O O O O O O Hf O O O O O O O O O Hf Hf O O O Hf Hf O O O Hf O O O O Hf O Hf O O Hf Hf O Hf Hf Hf Hf O O O O O Hf O Hf O O O O O Hf O O O Hf Mg O O O Mg O O Mg Mg Mg Mg O Mg O O Mg", "tags": "1010111100011110001000011011000000011001111000111010100111000110000100011122122211121221221112212221211211121222212111221211212111222211212111221111111111111111", "positions_angstrom": [[9.75, 6.901, 12.171], [3.743, 7.962, 6.229], [0.343, 3.724, 13.264], [6.683, 7.696, 8.124], [10.229, 0.314, 11.592], [1.245, 7.808, 9.615], [6.045, 7.152, 15.182], [2.768, 5.717, 9.407], [7.82, 4.75, 7.282], [2.595, 2.684, 7.558], [5.491, 1.182, 6.395], [4.076, 0.156, 13.198], [3.933, 2.701, 12.554], [4.099, 8.068, 11.311], [6.103, 9.553, 10.245], [7.615, 5.301, 8.8], [2.109, 6.927, 8.538], [10.08, 1.79, 8.394], [6.242, 6.793, 10.542], [6.416, 6.373, 9.008], [4.412, 10.348, 8.357], [3.906, 3.559, 7.877], [4.159, 0.345, 6.821], [8.767, 8.528, 18.748], [6.638, 8.187, 12.488], [9.396, 4.462, 7.118], [2.933, 5.099, 12.157], [4.486, 1.011, 10.723], [6.806, 7.455, 6.512], [1.114, 6.364, 7.406], [6.284, 1.548, 8.892], [2.072, 2.208, 8.994], [2.573, 7.153, 5.377], [4.028, 4.717, 8.998], [5.128, 5.672, 8.345], [0.795, 6.501, 12.112], [10.134, 8.325, 9.655], [6.64, 1.864, 7.326], [7.368, 5.939, 6.256], [5.353, 4.898, 12.781], [9.362, 4.284, 13.517], [0.824, -0.21, 12.635], [7.766, 1.586, 13.258], [9.496, 8.738, 6.584], [3.752, 9.564, 5.929], [1.523, 3.654, 6.885], [4.728, 1.296, 12.296], [0.534, 2.484, 9.544], [4.557, 4.04, 10.343], [0.493, 5.216, 5.189], [9.305, 7.379, 10.674], [6.892, 3.44, 7.049], [9.37, 7.86, 13.42], [9.544, 8.254, 8.145], [1.056, 6.641, 5.814], [10.064, 9.779, 10.335], [0.236, 1.676, 10.93], [0.418, 4.007, 9.947], [3.296, 7.754, 7.793], [2.926, 1.389, 6.668], [8.011, 1.134, 6.929], [9.392, 5.064, 14.934], [4.252, 4.16, 11.921], [10.473, 7.84, 5.632], [5.292, 7.533, 5.896], [9.605, 1.288, 6.9], [10.063, 10.273, 6.519], [5.37, 0.344, 9.566], [0.107, 3.94, 6.181], [7.954, 8.522, 6.042], [10.096, 2.412, 5.792], [5.671, 8.267, 11.197], [6.173, 5.124, 18.896], [0.842, 8.493, 18.81], [2.246, 3.324, 20.707], [8.965, -0.177, 22.089], [7.632, 1.46, 16.825], [4.964, 6.829, 20.514], [3.719, -0.174, 22.099], [6.38, 1.575, 20.988], [6.932, 5.85, 14.734], [1.91, 8.633, 16.939], [2.27, -0.109, 13.989], [10.216, 3.328, 20.503], [0.899, 1.547, 18.876], [10.215, -0.174, 20.507], [5.015, 1.579, 22.465], [5.879, 8.558, 18.812], [4.964, -0.171, 20.511], [1.132, 5.076, 20.989], [2.559, 4.86, 15.227], [8.657, -0.336, 16.822], [6.163, -0.074, 16.936], [10.214, 6.827, 20.504], [2.245, 6.827, 20.709], [2.076, 1.454, 15.081], [10.263, 1.578, 22.463], [7.823, 8.576, 22.513], [7.822, 5.071, 22.518], [7.352, 8.672, 17.26], [6.38, 8.576, 20.991], [0.66, 6.818, 16.679], [4.634, 7.224, 14.501], [2.572, 1.576, 22.524], [9.909, 6.817, 18.402], [10.006, -0.194, 18.404], [3.859, 1.862, 17.955], [2.573, 8.576, 22.523], [3.118, 7.089, 17.587], [3.717, 6.826, 22.101], [7.494, -0.175, 20.697], [4.965, 3.333, 20.513], [2.244, -0.174, 20.711], [3.332, 9.865, 17.454], [1.132, 1.575, 20.992], [6.278, 1.63, 18.862], [7.9, 4.826, 16.452], [8.929, 4.948, 18.219], [10.264, 8.572, 22.463], [8.968, 6.822, 22.09], [10.154, 3.211, 18.287], [7.821, 1.573, 22.512], [4.857, 0.094, 18.386], [4.849, 6.631, 18.45], [1.131, 8.575, 20.992], [2.096, 5.264, 17.121], [7.495, 3.326, 20.698], [3.808, 4.78, 18.042], [1.148, 3.379, 16.906], [0.765, -0.199, 16.893], [7.491, 6.823, 20.705], [3.717, 3.325, 22.1], [10.263, 5.073, 22.46], [8.968, 3.323, 22.088], [0.887, 5.156, 18.843], [8.89, 1.568, 18.458], [5.014, 5.076, 22.475], [8.936, 3.061, 16.463], [2.571, 5.076, 22.52], [5.178, 3.323, 18.352], [6.997, 8.478, 15.182], [8.581, 6.958, 16.742], [5.016, 8.578, 22.469], [6.377, 5.073, 20.996], [1.443, 3.278, 14.9], [6.333, 1.494, 12.508], [5.958, 6.924, 16.822], [2.018, 8.731, 14.942], [2.56, 7.004, 11.432], [6.42, 3.364, 16.732], [8.774, 0.52, 12.405], [3.81, 5.622, 14.03], [7.848, 9.239, 13.619], [6.841, 6.096, 12.687], [2.083, 1.363, 17.173], [7.686, 0.946, 14.713], [9.822, 6.998, 15.194], [8.875, 5.479, 12.416], [8.259, 3.128, 13.274], [1.078, 4.54, 11.655]]}, "notes_on_the_results": {"known_limit": "The melt's height was fixed by an assumed volume for each oxide, mostly near its crystal's, so the added thickness largely repeats that input, and says little about which volumes suit a glass. Also, the blank's own HfO₂ opens about two Si–O–Si bridges a cell, and leaves about four more oxygens on one Si, so a gain in bridges against the blank needn't mean that a layer makes any. "}, "run_times": ["melt and quench of 2 cells with the learned potential PET-MAD, 64 runs (160 atoms): 1,959 to 4,689 s each on 4 vCPUs (AMD EPYC, Intel Xeon).", "r²SCAN relaxation, 128 runs (160 atoms): 95 to 532 s each on 16 vCPUs (AMD EPYC, Intel Xeon).", "HSE06 single point, 4 runs (160 atoms): 400 to 609 s each on 16 vCPUs (AMD EPYC, Intel Xeon)."]}